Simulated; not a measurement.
{"formula": "Ta4AlC2S", "space_group": "P-6m2", "property": "plasma frequency and Fermi velocity", "method": {"name": "r²SCAN", "program": "The DFT code and BoltzTraP2 26.3.1", "known_error": "In our tests on 28 metals, its plasma frequencies missed the measured ones by 13% in the median and were mostly too high, most of all in the magnets Fe and FeSn, at 1.7 and 2.6 times the measured."}, "notes": ["BoltzTraP2 interpolated the bands from 192 irreducible k-points. The sums over the Fermi surface are at 300 K, without spin–orbit coupling. The plasma frequency is Drude's, unscreened. All electrons are taken to have one mean free path λ, which isn't calculated. Correlations that make electrons heavier are left out."], "values": {"plasma_frequency_eV": 4.86, "rms_fermi_velocity_1e5_m_per_s": 7.15, "resistivity_times_mean_free_path_1e-16_ohm_m2": 15.5, "lowest_plasma_frequency_eV": 2.03, "highest_plasma_frequency_eV": 5.77, "resistivity_times_mean_free_path_along_best_axis_1e-16_ohm_m2": 11.2, "resistivity_times_mean_free_path_along_worst_axis_1e-16_ohm_m2": 69.9}, "structure": {"cell": {"a": 3.182, "c": 12.731}, "sites": [["Ta", "2g", 0, 0, 0.3577], ["Ta", "2h", "1/3", "2/3", 0.173], ["Al", "1a", 0, 0, 0], ["C", "2i", "2/3", "1/3", 0.2645], ["S", "1d", "1/3", "2/3", 0.5]], "relaxed_in": "r²SCAN", "starting_structure": "a calculated one from the Open Quantum Materials Database"}, "ground_state": {"method": "r²SCAN", "program": "dft", "energy_above_hull_meV_per_atom": 124, "magnetic_order": "none"}, "notes_on_the_results": {"notes": ["The plasma frequency is 5.77 eV in the ab plane and 2.03 along c, with a root mean square of 4.86. On their own k-mesh, these sums have 0.25 states per eV and atom at the Fermi level.", "The resistivity times λ is 11.2 × 10⁻¹⁶ Ω m² in the ab plane and 69.9 along c, with a harmonic mean of 15.5."]}, "run_times": {"this_property": ["r²SCAN single point with band energies, 2 runs (8 atoms, 432 k-points): 15 s (bands at 81 k-points) and 18 s (bands at 192 k-points) on 4 vCPUs (AMD EPYC).", "r²SCAN single point with band energies (8 atoms, 432 k-points, bands at 320 k-points): 11 s on 16 vCPUs (AMD EPYC).", "BoltzTraP2, band interpolation and Boltzmann transport, 2 runs (8 atoms, 4 bands): 10 s (192 irreducible k-points) and 11 s (81 irreducible k-points) on 4 vCPUs (Intel Xeon).", "Together these used 6.5 vCPU-minutes."]}}